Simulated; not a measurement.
{"formula": "Cu2Au4GaSb", "space_group": "R-3m", "property": "Bader charges", "method": {"name": "r²SCAN, with Bader's analysis of the density", "program": "our DFT code", "known_error": "In our tests on over 100 crystals, our DFT code's and VASP's mean charges of an element differed by 0.01 e in the median, and by about 0.3 e at most, in perchlorates, where our DFT code's match a calculation with all the electrons."}, "notes": ["A Bader charge is not an oxidation state: in a salt it's usually smaller, and in an alloy it also counts how the atoms share the space.", "Our own script averages the atoms' charges, and gives any maximum of the density on a bond between two like atoms of a non-metal or metalloid to those atoms.", "Electrons between the atoms, as in an electride, count as an atom's unless the density has a maximum there.", "The values leave out spin–orbit coupling."], "values": {"mean_charges_e": {"Cu": 0.37, "Au": -0.5, "Ga": 0.75, "Sb": 0.52}, "mean_basin_volumes_Å3": {"Cu": 12.0, "Au": 20.2, "Ga": 11.8, "Sb": 21.3}}, "structure": {"cell": {"a": 4.388, "c": 24.792}, "sites": [["Cu", "6c", 0, 0, 0.2596], ["Au", "6c", 0, 0, 0.1095], ["Au", "6c", 0, 0, 0.3709], ["Ga", "3a", 0, 0, 0], ["Sb", "3b", 0, 0, 0.5]], "relaxed_in": "r²SCAN", "starting_structure": "a calculated one from the Alexandria database"}, "ground_state": {"method": "r²SCAN", "program": "our DFT code", "energy_above_hull_meV_per_atom": 125, "magnetic_order": "none"}, "run_times": {"this_property": ["Our DFT code, r²SCAN single point with Bader charges (8 atoms, 722 k-points): 53 s on 4 vCPUs (Intel Xeon)."]}}